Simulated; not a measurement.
{"formula": "CrSnO4", "space_group": "P2_1/c", "property": "surface energy and band edges", "of": {"face": "(1 1 -1)", "termination": "O, with O at 0.11 Å and Cr2Sn2O4 at 1.33 Å beneath it as cut"}, "method": {"name": "r²SCAN on a slab, with HSE06 for the band edges that are marked so", "program": "dft", "known_error": "Magnets with a gap are untested, and on ten faces of other crystals ionisation energies were on average 0.8 eV too low in r²SCAN and 0.4 eV off in HSE06, and up to 1.7 and 1.1 too low."}, "notes": ["The slab was started in the crystal's magnetic order, and no other was tried at the face.", "The band edges given are the crystal's own.", "The surface stress is rough: in our test on one face of a metal, it went from 0.8 to 1.9 N/m with the mesh and the thickness.", "The moments are sizes, for each element's outermost atoms, however deep those lie. Each is within a sphere whose radius is about 0.4 of its atom's shortest bond, so a change in that bond at the face changes the value by that alone.", "The cut breaks 5.0 Cr–O (1.90 Å) and 5.0 Sn–O (2.02 Å) bonds per nm², for the two new faces together.", "The slab's atoms weren't shaken in DFT, so any distortion that orders the orbitals at the face may have been missed. In our tests with a U on six faces whose ions have a choice of orbitals, shaking lowered two surface energies, by 12 and 23%.", "The slab is bare and stoichiometric. A learned potential (PET-OMat) chose its cut and starting positions, from which r²SCAN relaxed it, with its middle held. A reconstruction may have been missed.", "The values leave out spin–orbit coupling.", "The remaining notes are on the crystal's structure and ground state.", "r²SCAN can choose the wrong magnetic order, or give one to a crystal that really has none."], "caution": "Some of these results are doubtful; see the notes after them.", "structure": {"cell": {"a": 5.478, "b": 4.602, "c": 5.487, "beta": 111.46}, "sites": [["Cr", "2a", 0, 0, 0], ["Sn", "2d", 0.5, 0, 0.5], ["O", "4e", 0.1338, 0.2087, 0.3365], ["O", "4e", 0.3388, 0.6735, 0.636]], "relaxed_in": "r²SCAN", "starting_structure": "a calculated one from the Alexandria database", "slab": {"atoms": 72, "thickness_A": 19.4, "surface_cell": {"a": 6.17, "b": 7.15, "gamma": 115.5}}}, "values": {"surface_energy_J_per_m2": 0.95, "ionisation_energy_eV": 6.02, "electron_affinity_eV": 5.9, "ionisation_energy_hse06_eV": 7.08, "electron_affinity_hse06_eV": 5.37, "work_function_eV": 5.92, "gap_at_face_eV": 0.0, "tensile_surface_stress_averaged_over_directions_N_per_m": 1.5, "outer_atoms_move_out_from_slab_middle_A": {"O": -0.08}, "moment_within_spheres_of_topmost_atoms_μB": {"Cr": {"least": 0.87, "greatest": 1.89}}, "their_moment_within_spheres_in_the_crystal_μB": {"Cr": 1.79}}, "ground_state": {"method": "r²SCAN", "program": "dft", "energy_above_hull_meV_per_atom": 73, "magnetic_order": "ferromagnetic"}, "notes_on_the_results": {"notes": ["The slab has next to no gap. That may be because its faces have states of their own, but also because its d or f electrons have filled other orbitals than in the crystal, so all its values are doubtful.", "HSE06 was run on a mesh that is coarse for a slab with no gap, so its band edges are less sure.", "The surface stress isn't converged with thickness: a thinner slab gives 1.7 N/m.", "In r²SCAN+U (U = 1 eV on Cr) the crystal has a gap of 0.34 eV. Here it's relaxed and cut without the U, which our slabs keep only for closed shells, or for magnets with a clear gap. The slab's d or f electrons may still have settled in other orbitals than the crystal's, which isn't checked directly.", "The remaining notes are on the crystal's structure and ground state.", "Learned potentials relaxed some other structures of this formula and put them higher, and DFT didn't calculate them, so one may still be lower.", "Without a U, the gap in r²SCAN of a compound with moments on an open d shell can be several times too narrow."]}, "run_times": {"this_property": ["The learned potential PET-OMat, first guess at the structure, which DFT may not use (12 atoms): 8 s on 4 vCPUs (AMD EPYC).", "The learned potential PET-OMat, screening and relaxations of candidate slabs, 3 runs (at most 96 atoms): from 77 s (1 face) to 5.5 min (13 faces) on 16 vCPUs (AMD EPYC), summing to 8.2 min.", "r²SCAN relaxation in a fixed cell, 8 runs (spin-polarised, cell with vacuum): from 70 s (36 atoms, 25 k-points, 7 steps) to 5.2 min (60 atoms, 49 k-points, 6 steps) on 16 vCPUs, summing to 20 min.", "r²SCAN single point, 12 runs (spin-polarised): from 12 s (12 atoms, 294 k-points) to 4.7 min (72 atoms, 72 k-points, cell with vacuum) on 16 vCPUs, summing to 19 min.", "r²SCAN single point with band energies, 2 runs (spin-polarised, cell with vacuum): 2.3 min (48 atoms, 42 k-points, bands at 28 k-points) and 8.7 min (72 atoms, 72 k-points, bands at 20 k-points) on 16 vCPUs (Intel Xeon).", "r²SCAN single point with band energies, 2 runs (12 atoms, bands at 1 k-point, spin-polarised): 13 s (75 k-points) and 22 s (160 k-points) on 4 vCPUs (Intel Xeon).", "HSE06 single point with band energies (12 atoms, 75 k-points, bands at 5 k-points, spin-polarised): 40 s on 16 vCPUs (Intel Xeon).", "HSE06 single point, 3 runs (spin-polarised, cell with vacuum): from 3.8 min (36 atoms, 16 k-points) to 7.1 min (48 atoms, 12 k-points) on 16 vCPUs, summing to 15 min.", "Together these used 20 vCPU-hours.", "These runs were for 3 cuts of its faces together."]}}